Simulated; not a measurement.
{"formula": "ScCrO4", "space_group": "C222_1", "property": "refractive index and optical absorption", "method": {"name": "r²SCAN+U by independent particles, moved to HSE06's gap, without excitons, local fields, phonons or spin–orbit coupling", "program": "dft", "known_error": "We have no test on magnets, and in our tests on 54 other crystals with direct gaps over 1.2 eV, it missed the refractive index measured below the gap by 3% on average."}, "notes": ["HSE06 can hold up moments and open a false gap in a compound that is really a metal, as many with one d electron or a mixed valence are.", "The onsets share the error of HSE06's gap. In our tests on 44 magnetic insulators of 3d metals, HSE06 missed the measured gap, mostly an edge of absorption, by 0.7 eV on average, and was usually too wide.", "Coordinates of k are in the reciprocal axes of the conventional cell.", "The remaining notes are on the crystal's structure and ground state.", "r²SCAN+U can choose the wrong magnetic order, or give one to a crystal that really has none.", "With a U, an order of the d orbitals can distort a crystal far more than it really does."], "caution": "Some of these results are doubtful; see the notes after them.", "values": {"refractive_index_at_long_wavelengths": 2.25, "electronic_permittivity": 5.07, "refractive_index_at_589_nm": 2.66, "refractive_index_at_589_nm_by_polarisation": {"along a": 2.77, "along b": 2.56, "along c": 2.64}, "birefringence_at_long_wavelengths": 0.129, "birefringence_at_589_nm": 0.213, "abbe_number": null, "onset_of_direct_absorption_at_1_per_μm_eV": 1.91, "onset_above_band_gap_eV": 0.12, "onset_of_direct_absorption_at_10_per_μm_eV": 1.92, "direct_absorption_at_589_nm_per_μm": 19, "efficiency_of_an_ideal_solar_cell_0.5_μm_thick_by_direct_absorption_percent": 20.6}, "structure": {"cell": {"a": 5.645, "b": 8.278, "c": 6.522}, "sites": [["Sc", "4a", 0.0019, 0, 0], ["Cr", "4b", 0, 0.3612, 0.25], ["O", "8c", 0.0029, 0.2524, 0.0388], ["O", "8c", 0.2391, 0.0232, 0.7479]], "relaxed_in": "r²SCAN+U (U = 1 eV on Cr)", "starting_structure": "a calculated one from the Alexandria database"}, "ground_state": {"method": "r²SCAN+U", "program": "dft", "energy_above_hull_meV_per_atom": 85, "magnetic_order": "ferromagnetic", "kind_of_order_is_decided_in_this_method": false}, "notes_on_the_results": {"notes": ["Every transition is moved up by 1.47 eV, which makes the least direct gap 1.91 eV, as in HSE06. The band gap in HSE06 is 1.79 eV, and without phonons nothing is absorbed between the two.", "The transition across r²SCAN+U's least direct gap, at the zone-boundary point k = (0.5, 0.5, 0), is weak: its Kane energy 2|p|²/m is 0.04 eV, as a mean over polarisations (0.00 along a, 0.00 along b and 0.12 along c). No transition at that point up to 3.0 eV higher has a mean Kane energy of 1 eV. But absorption is strong just above that gap, so the transition across the least direct gap doesn't describe the edge.", "Up to 9 eV, the mean ε₂, smoothed by 0.1 eV, has peaks of 4.6 at 2.1 eV, 2.6 at 4.7 eV, 5.9 at 7.0 eV and 6.0 at 8.3 eV.", "Light of 589 nm lies above the direct gap, so the index there is the real part of a complex one, which we haven't tested and which can change fast with the wavelength. The mean index doesn't rise from 656 nm to 486, where it is 3.19 and 1.66, so it has no Abbe number.", "Sunlight (AM1.5G) offers 19.9 mA/cm² above the band gap of 1.79 eV, of which a film 500 nm thick on a mirror, with no reflection at its front, absorbs 15.1 by direct transitions. With only the radiative loss of a perfect absorber with that gap, a film's efficiency would be 20.6%. That is as uncertain as the absorption near the edge.", "The shift exceeds the gap that it corrects, so the strength of the absorption near the edge is uncertain. Where that absorption is strong, the index is uncertain too, even at long wavelengths. In a magnet one shift for all transitions is crude, and those within an ion's own shell, which colour many such crystals, are missing.", "The remaining notes are on the crystal's structure and ground state.", "The crystal's structure is within 0.1 Å of space group Cmcm.", "The crystal's relaxation began in space group Cmcm with 12 atoms in the primitive cell, and didn't keep that symmetry.", "Another structure of this formula, one built by analogy with a form of ScVO₄, in space group I4_1/amd, lies 27 meV per atom below the crystal.", "The magnetic order is undecided, since the lowest states are too close to rank with confidence.", "The gap depends on the order: in r²SCAN+U and on the same k-points, another state, with opposed spins and no net moment, has a gap that is 0.21 eV wider.", "In our tests on oxides of tetravalent or pentavalent Cr, so narrow a gap in r²SCAN with a U was typically a quarter of HSE06's. So it may be several times too narrow, though the only one that we could set against measurement was too wide."]}, "run_times": {"this_property": ["HSE06 single point with band energies (12 atoms, 48 k-points, bands at 3 k-points, spin-polarised): 32 s on 16 vCPUs (AMD EPYC).", "r²SCAN+U single point with independent-particle optics (12 atoms, 480 k-points, 120-point k-mesh for the optics, 105 bands, k·p interpolation between the k-points, spin-polarised): 42 s on 16 vCPUs (AMD EPYC).", "r²SCAN+U single point with independent-particle optics (12 atoms, 480 k-points, 1 k-point for the optics, 35 empty bands, spin-polarised): 63 s on 16 vCPUs (AMD EPYC).", "Together these used 37 vCPU-minutes."]}}